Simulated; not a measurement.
{"formula": "Bi2CdO4", "space_group": "I4_1/amd", "property": "orbital make-up of the electronic states", "method": {"name": "r²SCAN, with Löwdin's projections of the states", "program": "our DFT code", "known_error": "In our tests on 61 crystals, our DFT code and VASP agreed within 0.05 eV on a centre and 1 point on a share nine times in ten, but another choice of orbitals often changes a share by 10 to 60% of itself, and typically moves a centre by 0.1 eV, or by 0.3 for an early metal's d and 0.7 for a metal's p."}, "notes": ["Our DFT code projects the states on free atoms' orbitals, made orthogonal by Löwdin's method, and our own script averages over energy, so counts and shares are approximate.", "A shell's centre is the mean energy of the middle 80% of its filled states, over all its element's atoms, and its marks are the means around their 10% and 90% points. Its count includes its share of the bonds, so a formally empty shell has one too.", "What a shell has below the lowest energy that is counted, as in the 2s bands of N, O and F, is left out, so its count can be short.", "In our tests against measurement (in arXiv:1505.05245 and arXiv:2007.11150), r²SCAN put the d states of Zn and Cd 1.6 to 3.2 eV too high.", "Energies are from the valence-band top, and states are counted down to −12 eV, or −17 for Bi 6s and Cd 4d. A shell may have gaps between its marks, so its centre is a mean and needn't be a level. Weight in a distant band can pull a mark far out, and the centre too.", "The shares of the highest filled and the lowest empty state are means over any states that are degenerate with them. Those within 0.3 eV can differ, since a flatter band nearby can outweigh that state.", "The rest of the states lies in shells that aren't named, such as most elements' outer s, or in no orbital, as between the atoms. Most metals' empty p shells aren't projected on, so their neighbours' counts and shares take in part of that weight.", "These states are calculated without spin–orbit coupling, which would split Bi 6p."], "structure": {"origin_choice": 2, "cell": {"a": 14.577, "c": 9.331}, "sites": [["Bi", "16g", 0.1581, 0.4081, 0.875], ["Bi", "16h", 0, 0.1107, 0.2231], ["Cd", "16f", 0.3907, 0, 0], ["O", "16g", 0.3945, 0.6445, 0.875], ["O", "16h", 0, 0.0178, 0.6848], ["O", "32i", 0.1559, 0.052, 0.1179]], "relaxed_in": "r²SCAN", "starting_structure": "a measured one from the Crystallography Open Database"}, "values": {"filled_shells": {"Bi 6s": {"electrons_per_atom": 1.6, "centre_eV": -7.93, "lower_mark_eV": -9.7, "upper_mark_eV": -1.1}, "Bi 6p": {"electrons_per_atom": 1.5, "centre_eV": -2.71, "lower_mark_eV": -4.7, "upper_mark_eV": -0.6}, "Cd 4d": {"electrons_per_atom": 10.0, "centre_eV": -6.15, "lower_mark_eV": -6.4, "upper_mark_eV": -4.7}, "O 2p": {"electrons_per_atom": 5.1, "centre_eV": -1.89, "lower_mark_eV": -5.1, "upper_mark_eV": -0.2}}, "shares_within_0.3_eV_of_the_valence_band_top_percent": {"O 2p": 83, "Bi 6s": 6, "Bi 6p": 5, "Cd 4d": 4, "the rest": 2}, "shares_within_0.3_eV_of_the_conduction_band_bottom_percent": {"Bi 6p": 57, "O 2p": 23, "Bi 6s": 3, "the rest": 17}, "shares_of_the_highest_filled_state_percent": {"O 2p": 81, "Bi 6s": 8, "Bi 6p": 7, "Cd 4d": 2, "the rest": 2}, "shares_of_the_lowest_empty_state_percent": {"Bi 6p": 55, "O 2p": 24, "Bi 6s": 4, "the rest": 16}}, "ground_state": {"method": "r²SCAN", "program": "our DFT code", "energy_above_hull_meV_per_atom": 0, "magnetic_order": "none"}, "notes_on_the_results": {"notes": ["The remaining notes are on the crystal's structure and ground state.", "Without spin–orbit coupling, a wide gap in r²SCAN of an oxide of Bi is typically within about 10% of the measured edge of absorption."]}, "run_times": {"this_property": ["Our DFT code, r²SCAN single point with density of states (56 atoms, 4×4×4 k-mesh, 7×7×7 k-mesh for the density of states): 5.1 min on 16 vCPUs (Intel Xeon)."]}}